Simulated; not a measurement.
{"formula": "ScMgZr2", "space_group": "P4mm", "property": "electric field gradients and quadrupole couplings", "method": {"name": "r²SCAN", "program": "dft", "known_error": "In our tests on 74 crystals, 83 quadrupole couplings of various elements lay typically 10% from the measured ones, and within 25% four times in five, though small ones can be far off."}, "notes": ["The gradients are for atoms at rest. Vzz is the tensor's principal value of largest size. A coupling is the size of eQVzz/h, for the isotope's tabulated quadrupole moment Q (Stone, IAEA, INDC(NDS)-0833, 2021). A site's number counts its element's sites in the structure's order."], "caution": "Some of these results are doubtful; see the notes after them.", "structure": {"cell": {"a": 3.219, "c": 9.009}, "sites": [["Sc", "1a", 0, 0, 0], ["Mg", "1b", 0.5, 0.5, 0.2545], ["Zr", "1a", 0, 0, 0.5068], ["Zr", "1b", 0.5, 0.5, 0.7543]], "relaxed_in": "r²SCAN", "starting_structure": "a calculated one from the Alexandria database"}, "values": {"sites": {"Sc": {"Vzz_1e21_V_per_m2": 0.93, "asymmetry": 0.0, "Vzz_axis": "along c", "isotope": "45Sc", "quadrupole_coupling_size_MHz": 4.95, "highest_NQR_line_MHz": 1.06}, "Mg": {"Vzz_1e21_V_per_m2": -0.47, "asymmetry": 0.0, "isotope": "25Mg", "quadrupole_coupling_size_MHz": 2.27, "highest_NQR_line_MHz": 0.681}, "Zr1": {"Vzz_1e21_V_per_m2": 2.02, "asymmetry": 0.0, "isotope": "91Zr", "quadrupole_coupling_size_MHz": 8.59, "highest_NQR_line_MHz": 2.58}, "Zr2": {"Vzz_1e21_V_per_m2": 2.1, "asymmetry": 0.0, "isotope": "91Zr", "quadrupole_coupling_size_MHz": 8.96, "highest_NQR_line_MHz": 2.69}}}, "ground_state": {"method": "r²SCAN", "program": "dft", "energy_above_hull_meV_per_atom": 45, "magnetic_order": "none"}, "notes_on_the_results": {"notes": ["At Mg, Zr1 and Zr2, a coarser mesh of k-points may change the gradient by up to a quarter, or by 0.04 × 10²¹ V/m² where it is small."]}, "run_times": {"this_property": ["r²SCAN single point with electric field gradients (4 atoms, 10,816 k-points): 21 s on 16 vCPUs (AMD EPYC).", "r²SCAN single point with electric field gradients (4 atoms, 4,056 k-points): 31 s on 4 vCPUs (AMD EPYC).", "Together these used 7.7 vCPU-minutes."]}}